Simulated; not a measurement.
{"material": "amorphous LaAlO₃", "defect": "electrons trapped by the film itself, singly and as a closed-shell pair", "method": "These results are calculated by density functional theory, in the hybrid HSE06 unless a key names another functional. The film is modelled by 6 periodic cells, with no surface, which were chosen from 8 for a low energy and a wide gap. First the learned potential PET-MAD-S 1.6 quenched them from the melt at about 60 K/ps, with springs to keep hot anions from pairing. r²SCAN then aged each by keeping whichever of over 100 local disturbances lowered it, and r²SCAN+rVV10 relaxed it to zero stress. Plain r²SCAN then relaxed its atoms once more. Each site is one cell, with the deepest trap that was found in it at each charge. A pair can lie elsewhere than a single carrier, or switch several bonds, so U needn't be one trap's. Our plane-wave PAW DFT code relaxed each charge at fixed volume and spin, first in r²SCAN (500 eV) from distorted starts and from the neighbouring charges' structures, and then in HSE06 (450 eV) from the best of those, at the k-point (¼, ¼, ¼), with Γ too for the band edges. Spin–orbit coupling and zero-point motion are left out. Charged cells have Kumagai and Oba's correction, and vertical levels that of Gake et al., both in our own code, with the film's dielectric constants from perturbation theory in r²SCAN, at Γ in one to three of its cells.", "known_error": "In our tests, mostly on vacancies, H and main-group guests in oxides and nitrides, a site's thermodynamic level in HSE06 moved by 0.05 eV in VASP at the same structures (root mean square), by 0.2 in a cell four times as large, and by 0.2 with 60% more starts, which moved a mean of six sites by 0.1. Most hardly moved, and a few by 1 eV or more. Those starts moved HSE06's vertical levels by 0.4 eV, and formation energies in both HSE06 and r²SCAN by 0.2, apart from two sites in Si₃N₄. Where we compared them, HSE06's gaps of such cells lay from about 1.5 eV under measured ones (SiO₂ and AlN) to about 1 over (Nb₂O₅), so whether a level near an edge is in a real film's gap isn't settled.", "check_against_measurements": "In HSE06, eleven vertical levels in amorphous oxides were 0.9 eV from measured absorption, photoemission and detrapping energies (root mean square), which misses our bar of 0.6, though an absorption also has the attraction that these leave out. The error in a change was 1.2 eV, against 2.1 for predicting none. HSE06's thermodynamic levels in two silicate glasses failed against redox potentials in melts: under 80% of pairs were in order, and changes were worse than predicting none. A melt compensates each charge and these cells don't, and the errors follow the defect's charge, by about 1 eV for each unit.", "definitions": "A level is the Fermi level at which two relaxed charges are equal in energy, whatever barrier lies between them. A vertical level keeps the atoms of its first charge, and has no attraction between electron and hole. Each method's edges are its own highest filled and lowest empty levels of the same cell with nothing added. They can be tail states, and they and the film's own traps can lie on the miscoordinated atoms that a fast quench leaves. U is the level at which a charge gains an electron less that at which it loses one. A carrier counts as spread if under about half of it lies in a sphere of 15 atoms' volume. So small a cell can't hold a shallow, hydrogen-like state. A state with no unpaired electron is spin-restricted. Each method has its own state of each charge, which is the lowest that it found, except that one with a spread carrier has to be 0.7 eV lower to count. Charges that weren't tried can be lower, as the film itself can trap further carriers. A bond is any contact within 0.45 Å of the covalent radii's sum that no third atom bridges at over 80°. An atom's spin or share is that in its Voronoi cell.", "charges_tried": ["0", "−1", "−2"], "site": "2 of 6", "the_host_cells_atoms_by_number_of_bonds_in_r2scan": {"Al": {"4": 21}, "La": {"6": 4, "7": 9, "8": 5, "9": 3}, "O": {"3": 17, "4": 43, "5": 3}}, "structure_before_relaxing_made_from_the_r2scan_host": {"lattice_angstrom": [[11.411, -0.065, 0.473], [-0.072, 11.292, -0.058], [0.481, -0.054, 11.593]], "positions_angstrom": {"Al1": [11.92, 5.52, 1.99], "Al2": [7.65, 8.76, 8.84], "Al3": [3.62, 9.73, 10.02], "Al4": [2.26, 4.85, 5.57], "Al5": [9.8, 1.09, 1.59], "Al6": [4.79, 3.87, 7.69], "Al7": [2.15, 7.43, 3.64], "Al8": [1.24, 0.4, 2.74], "Al9": [10.94, 6.61, 10.83], "Al10": [7.54, 11.59, 9.66], "Al11": [1.24, 2.41, 1.08], "Al12": [5.51, 10.56, 7.52], "Al13": [8.91, 5.59, 6.35], "Al14": [5.72, 2.47, 2.83], "Al15": [5.04, 7.95, 3.65], "Al16": [11.21, 4.38, 7.81], "Al17": [11.03, 9.11, 3.89], "Al18": [5.98, 10.92, 4.45], "Al19": [9.51, 6.64, 3.52], "Al20": [9.07, 0.08, 4.43], "Al21": [2.03, 7.95, 8.75], "La22": [8.03, 2.12, 7.08], "La23": [11.22, 7.58, 7.05], "La24": [10.89, 3.4, 4.6], "La25": [10.33, 2.48, 10.2], "La26": [11.61, 0.79, 6.89], "La27": [2.59, 9.81, 5.88], "La28": [4.68, 11.22, 0.88], "La29": [6.4, 4.93, 4.74], "La30": [2.49, 4.85, 9.91], "La31": [4.94, 7.1, 7.62], "La32": [2.52, 1.21, 9.29], "La33": [8.25, 9.52, 1.08], "La34": [7.91, 5.55, 9.33], "La35": [8.18, 4.66, 1.39], "La36": [7.71, 8.44, 5.52], "La37": [4.89, 7.22, 0.02], "La38": [5.85, 3.12, 10.69], "La39": [0.9, 8.65, 0.45], "La40": [3.65, 1.87, 5.25], "La41": [10.57, 10.08, 9.61], "La42": [3.56, 4.71, 2.23], "O43": [9.11, 0.75, 8.87], "O44": [8.82, 0.12, 2.7], "O45": [9.65, 6.81, 5.29], "O46": [10.56, 2.89, 7.22], "O47": [4.68, 3.48, 3.88], "O48": [9.83, 9.89, 4.88], "O49": [9.22, 5.48, -0.69], "O50": [0.68, 5.33, 6.11], "O51": [7.92, 3.22, 9.22], "O52": [4.08, 0.08, 10.56], "O53": [10.43, 5.29, 2.9], "O54": [11.34, 1.49, 2.53], "O55": [7.36, 6.26, 6.75], "O56": [5.52, 7.23, 5.2], "O57": [8.68, 4.12, 5.49], "O58": [3.75, 9.01, 11.64], "O59": [9.81, 11.26, 0.18], "O60": [1.78, 3.25, 4.93], "O61": [10.53, 8.25, 11.41], "O62": [6.6, 7.56, 9.55], "O63": [9.93, 1.41, 5.13], "O64": [9.84, 5.5, 7.81], "O65": [6.07, 9.25, 0.84], "O66": [1.69, 0.32, 4.42], "O67": [11.75, 6.11, 0.35], "O68": [5.41, 0.83, 3.42], "O69": [0.8, 8.3, 4.4], "O70": [10.1, 8.11, 2.78], "O71": [1.58, 6.9, 2.04], "O72": [3.97, 3.02, 9.0], "O73": [4.21, 9.69, 8.34], "O74": [3.37, 7.13, 9.54], "O75": [4.88, 10.88, 5.86], "O76": [2.4, 1.2, 1.7], "O77": [0.5, 7.11, 8.93], "O78": [2.4, 7.83, 7.04], "O79": [4.92, 2.62, 1.3], "O80": [9.18, 8.35, 8.1], "O81": [8.06, 9.93, 10.06], "O82": [2.54, 0.83, 6.97], "O83": [7.84, 6.34, 3.25], "O84": [6.92, 0.94, 11.19], "O85": [3.41, 8.65, 3.8], "O86": [6.45, 0.52, 8.38], "O87": [5.79, 3.03, 6.52], "O88": [11.96, 4.01, 9.31], "O89": [1.6, 2.62, 10.98], "O90": [6.64, 9.19, 7.42], "O91": [9.86, 2.6, 12.53], "O92": [7.56, -0.02, 5.32], "O93": [5.54, 5.1, 8.67], "O94": [6.94, 5.09, 11.51], "O95": [2.67, 5.9, 4.26], "O96": [6.22, 9.33, 3.75], "O97": [4.9, 6.7, 2.41], "O98": [0.39, 9.89, 7.0], "O99": [1.85, 9.47, 9.71], "O100": [3.58, 5.05, -0.03], "O101": [11.72, 0.84, 9.28], "O102": [1.25, 4.02, 1.84], "O103": [11.96, 10.05, 2.72], "O104": [3.56, 4.73, 6.75], "O105": [7.18, 3.36, 3.02]}}, "gap_in_hse06_ev": 5.29, "gap_in_r2scan_ev": 4.23, "levels": [{"charges": "0/−1", "above_valence_edge_in_hse06_ev": 4.95, "below_conduction_edge_in_hse06_ev": 0.35, "above_valence_edge_in_r2scan_ev": 4.11}, {"charges": "−1/−2", "above_valence_edge_in_hse06_ev": 5.09, "below_conduction_edge_in_hse06_ev": 0.2, "above_valence_edge_in_r2scan_ev": 4.48}, {"charges": "0/−2", "above_valence_edge_in_hse06_ev": 5.02, "below_conduction_edge_in_hse06_ev": 0.27, "above_valence_edge_in_r2scan_ev": 4.3}], "vertical_levels": [{"from_charge": "−1", "to_charge": "0", "above_valence_edge_in_hse06_ev": 3.83, "below_conduction_edge_in_hse06_ev": 1.46}, {"from_charge": "−2", "to_charge": "−1", "above_valence_edge_in_hse06_ev": 3.25, "below_conduction_edge_in_hse06_ev": 2.05}], "u_by_charge_in_hse06_ev": {"−1": 0.15}, "states_in_hse06": [{"charge": "0", "unpaired_electrons": 0, "lowest_of_the_charges_tried_at_fermi_levels": "below 4.95 eV", "unpaired_electrons_tried_in_either_method": [0], "starts": {"HSE06": 1, "r²SCAN": 2}, "largest_force_ev_per_angstrom": 0.03}, {"charge": "−1", "unpaired_electrons": 1, "carriers": "bound", "lowest_of_the_charges_tried_at_fermi_levels": "above 4.95 eV and below 5.09 eV", "correction_included_in_hse06_ev": 0.1, "atoms_with_most_spin": [{"atom": "La33", "spin": 0.25, "bonds": "O at 2.22, O at 2.55, O at 2.57, O at 2.57, O at 2.73, O at 2.93 Å"}, {"atom": "La37", "spin": 0.14, "bonds": "O at 2.41, O at 2.43, O at 2.44, O at 2.46, O at 2.65, O at 2.67, O at 3.15 Å"}, {"atom": "La35", "spin": 0.11, "bonds": "O at 2.27, O at 2.33, O at 2.43, O at 2.49, O at 2.63, O at 2.77 Å"}], "other_minima": [{"uncorrected_energy_over_this_in_hse06_ev": 0.21, "unpaired_electrons": 1}, {"uncorrected_energy_over_this_in_hse06_ev": 0.38, "unpaired_electrons": 1}], "unpaired_electrons_tried_in_either_method": [1], "starts": {"HSE06": 6, "r²SCAN": 13}, "largest_force_ev_per_angstrom": 0.013, "relaxed_positions_of_atoms_that_moved_over_0.15_angstrom": {"La37": [5.09, 7.32, 0.1], "O49": [9.33, 5.37, -0.74], "O61": [10.67, 8.29, 11.38], "O65": [6.03, 9.43, 0.87], "O83": [7.84, 6.34, 3.45]}}, {"charge": "−2", "unpaired_electrons": 0, "carriers": "bound", "lowest_of_the_charges_tried_at_fermi_levels": "above 5.09 eV", "correction_included_in_hse06_ev": 0.44, "shortest_new_or_shortened_unbridged_contacts_between_the_films_cations": ["Al3–La31 at 3.43 Å"], "trapped_pairs": [{"what": "a pair of electrons", "mainly_on": [{"atom": "Al3", "share": 0.42, "bonds": "O at 1.81, O at 1.86, O at 1.89, La at 3.43 Å"}]}], "unpaired_electrons_tried_in_either_method": [0], "starts": {"HSE06": 1, "r²SCAN": 19}, "largest_force_ev_per_angstrom": 0.021, "relaxed_positions_of_atoms_that_moved_over_0.15_angstrom": {"Al3": [3.98, 9.61, 9.77], "Al9": [10.95, 6.83, 10.89], "Al12": [5.47, 10.7, 7.4], "Al21": [2.02, 7.8, 8.75], "La25": [10.39, 2.3, 10.23], "La30": [2.43, 4.61, 10.15], "La31": [4.96, 7.01, 7.75], "La32": [2.64, 1.0, 9.2], "La37": [4.97, 7.4, 0.0], "La39": [1.18, 8.74, 0.48], "O49": [9.11, 5.87, -0.53], "O50": [0.78, 5.36, 6.28], "O51": [8.04, 3.13, 9.22], "O52": [4.04, -0.07, 10.65], "O58": [3.82, 8.98, 12.2], "O59": [9.73, 11.41, 0.12], "O60": [1.68, 3.33, 4.72], "O61": [10.63, 8.48, 11.46], "O62": [6.78, 7.41, 9.5], "O65": [6.23, 9.22, 0.83], "O73": [3.9, 10.33, 8.06], "O74": [3.13, 6.57, 9.25], "O75": [4.86, 11.03, 5.74], "O77": [0.32, 7.33, 8.89], "O80": [9.07, 8.47, 7.85], "O82": [2.44, 1.06, 6.88], "O88": [11.78, 4.07, 9.47], "O89": [1.58, 2.36, 10.94], "O90": [6.45, 9.2, 7.43], "O93": [5.64, 4.96, 8.56], "O94": [7.0, 4.92, 11.47], "O99": [2.12, 9.24, 9.78], "O100": [3.66, 5.19, -0.01], "O102": [1.31, 4.09, 1.53], "O104": [3.59, 4.4, 6.56]}}]}